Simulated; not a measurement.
{"formula": "VIr3Al2", "space_group": "P4/mmm", "property": "altermagnetism and spin splitting", "method": {"name": "r²SCAN", "program": "dft", "known_error": "Its classing of a given order agreed with a second analysis for all 137 antiferromagnets in our tests, so it is as sure as the calculated order and structure."}, "notes": ["In the calculated order, spins are opposed in half of the V–V pairs at 2.88 Å and in half at 4.07 Å. The real crystal's pattern can be another.", "The values leave out spin–orbit coupling.", "The remaining notes are on the crystal's structure and ground state.", "r²SCAN can give a metal moments that are too large, or that the real one lacks, and can choose the wrong order."], "caution": "The crystal's structure or ground state is in some doubt; see the notes after the results.", "values": {"is_altermagnet": false, "largest_spin_moment_within_a_sphere_μB": 0.85}, "structure": {"cell": {"a": 2.881, "c": 9.807}, "sites": [["V", "1a", 0, 0, 0], ["Ir", "1d", 0.5, 0.5, 0.5], ["Ir", "2h", 0.5, 0.5, 0.1783], ["Al", "2g", 0, 0, 0.3391]], "relaxed_in": "r²SCAN", "starting_structure": "a calculated one from the Alexandria database"}, "ground_state": {"method": "r²SCAN", "program": "dft", "energy_above_hull_meV_per_atom": 16, "magnetic_order": "antiferromagnetic"}, "notes_on_the_results": {"notes": ["It isn't an altermagnet, since a translation takes one spin's atoms to the other's, which makes the two spins' bands the same at every k-point. None of the orders that were searched is one.", "The remaining notes are on the crystal's structure and ground state.", "In its magnetic order, a distortion shifts atoms by up to 0.04 Å, which is averaged out in the structure that is given."]}}